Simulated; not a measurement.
{"formula": "SrPd4O8", "space_group": "R-3m", "property": "phonon spectrum", "method": {"name": "harmonic phonons by finite displacements in r²SCAN", "program": "The DFT code for the forces and phonopy 4.13 for the interpolation, with our own scripts for the force constants and sums", "known_error": "In our tests of r²SCAN on magnetic insulators, mostly with a U, the highest optical frequency at Γ, without any longitudinal shift, was typically 1% from the measured one and at worst 35% (17 crystals), and the entropy, which lacks the spins' part, up to 22% too low (4)."}, "notes": ["The force constants are from frozen waves at 6 distinct wavevectors, on a superlattice that is at least 12 Å across. The softest waves were calculated again with more k-points.", "Its magnetic state has less symmetry than its space group, as has any distortion that comes with it, which can split modes, and where it makes two kinds of one named point, the softer is listed.", "The sums over the modes are given whether or not the crystal survives to each temperature, and leave out anharmonicity, thermal expansion and the spins' part.", "An instability between the calculated wavevectors could be missed, as could a weak one to a uniform strain.", "The Debye temperature is that of a Debye spectrum with the same mean frequency, and can lie far from the usual one, which rests on the sound waves.", "The dispersion's lines are in the reciprocal axes of the conventional cell, and run from Γ up to the wave that doubles the primitive cell. A point with * is interpolated, which is least sure for the lowest branches, and can make a real mode imaginary. The moments make some equivalent directions unlike. Each line is only one of those, and its indices don't say which. Without the LO–TO splitting, its longitudinal modes may be too low at ζ = 0, and any interpolated point is less sure.", "Wavevectors q are in the reciprocal axes of the conventional cell.", "The remaining notes are on the crystal's structure and ground state.", "r²SCAN can choose the wrong magnetic order, or give one to a crystal that really has none."], "caution": "Some of these results are doubtful; see the notes after them.", "structure": {"cell": {"a": 6.192, "c": 17.914}, "sites": [["Sr", "3a", 0, 0, 0], ["Pd", "3b", 0, 0, 0.5], ["Pd", "9d", 0.5, 0, 0.5], ["O", "6c", 0, 0, 0.2213], ["O", "18h", 0.1535, 0.8465, 0.108]], "relaxed_in": "r²SCAN", "starting_structure": "a calculated one from the Alexandria database"}, "values": {"has_imaginary_modes": false, "highest_frequency_cm-1": 594, "optical_frequencies_at_gamma_cm-1": [91, 91, 129, 173, 179, 180, 184, 198, 198, 290, 292, 317, 318, 338, 409, 439, 439, 445, 446, 449, 461, 469, 470, 478, 478, 481, 490, 490, 494, 518, 518, 522, 544, 556, 556, 573], "frequencies_at_zone_boundary_cm-1": {"q = (0, 0, 3/2)": [37, 38, 81, 88, 89, 131, 174, 177, 179, 184, 199, 200, 290, 292, 300, 306, 337, 405, 417, 439, 439, 453, 453, 471, 472, 473, 478, 478, 480, 491, 491, 494, 515, 516, 517, 546, 555, 555, 594], "q = (0, 1/2, 1)": [50, 81, 104, 112, 115, 132, 133, 156, 174, 178, 195, 220, 224, 231, 306, 358, 359, 418, 420, 439, 447, 449, 449, 469, 478, 485, 495, 501, 508, 509, 511, 513, 514, 515, 531, 535, 546, 547, 565], "q = (1/2, 0, 1/2)": [69, 77, 100, 104, 114, 125, 137, 163, 175, 179, 185, 220, 221, 231, 307, 349, 368, 406, 423, 429, 444, 449, 464, 478, 479, 485, 495, 503, 504, 507, 508, 510, 514, 524, 532, 535, 544, 549, 570]}, "dispersion_cm-1": {"(ζ, 0, 0)": {"ζ = 0": [0, 0, 0, 91, 91, 129, 173, 179, 180, 184, 198, 198, 290, 292, 317, 318, 338, 409, 439, 439, 445, 446, 449, 461, 469, 470, 478, 478, 481, 490, 490, 494, 518, 518, 522, 544, 556, 556, 573], "ζ = 3/4*": [57, 64, 85, 92, 105, 126, 153, 162, 184, 186, 191, 196, 266, 267, 316, 325, 335, 418, 432, 436, 441, 449, 450, 466, 472, 481, 481, 486, 487, 498, 504, 508, 524, 526, 537, 538, 540, 554, 574], "ζ = 3/2": [50, 81, 104, 112, 115, 132, 133, 156, 174, 178, 195, 220, 224, 231, 306, 358, 359, 418, 420, 439, 447, 449, 449, 469, 478, 485, 495, 501, 508, 509, 511, 513, 514, 515, 531, 535, 546, 547, 565]}, "(ζ, ζ, 0)": {"ζ = 0": [0, 0, 0, 91, 91, 129, 173, 179, 180, 184, 198, 198, 290, 292, 317, 318, 338, 409, 439, 439, 445, 446, 449, 461, 469, 470, 478, 478, 481, 490, 490, 494, 518, 518, 522, 544, 556, 556, 573], "ζ = 1/3*": [63, 87, 90, 105, 118, 145, 147, 158, 165, 178, 195, 200, 206, 273, 273, 361, 382, 385, 415, 436, 439, 460, 470, 470, 483, 488, 497, 499, 502, 507, 508, 519, 522, 525, 534, 540, 545, 547, 548], "ζ = 1/2": [50, 81, 104, 112, 115, 132, 133, 156, 174, 178, 195, 220, 224, 231, 306, 358, 359, 418, 420, 439, 447, 449, 449, 469, 478, 485, 495, 501, 508, 509, 511, 513, 514, 515, 531, 535, 546, 547, 565]}, "(0, 0, ζ)": {"ζ = 0": [0, 0, 0, 91, 91, 129, 173, 179, 180, 184, 198, 198, 290, 292, 317, 318, 338, 409, 439, 439, 445, 446, 449, 461, 469, 470, 478, 478, 481, 490, 490, 494, 518, 518, 522, 544, 556, 556, 573], "ζ = 3/4*": [26, 26, 56, 90, 90, 130, 174, 178, 179, 184, 198, 199, 290, 292, 309, 311, 338, 408, 428, 439, 439, 449, 450, 470, 471, 471, 478, 478, 481, 490, 490, 494, 517, 517, 518, 546, 556, 556, 585], "ζ = 3/2": [37, 38, 81, 88, 89, 131, 174, 177, 179, 184, 199, 200, 290, 292, 300, 306, 337, 405, 417, 439, 439, 453, 453, 471, 472, 473, 478, 478, 480, 491, 491, 494, 515, 516, 517, 546, 555, 555, 594]}}, "density_of_states": {"bin_width_cm-1": 40, "percent_of_modes": [1, 4, 7, 7, 10, 3, 3, 3, 4, 1, 8, 13, 18, 15, 2]}, "mean_frequency_cm-1": 357, "mean_frequency_by_element_cm-1": {"Sr": 119, "Pd": 235, "O": 448}, "debye_temperature_of_the_mean_frequency_K": 685, "widest_gap_cm-1": 0, "zero_point_energy_meV_per_atom": 66.4, "vibrational_free_energy_meV_per_atom": {"50 K": 66, "100 K": 65, "200 K": 56, "298 K": 40, "600 K": -45, "1000 K": -213}, "vibrational_entropy_J_per_K_mol_atoms": {"50 K": 1.5, "100 K": 4.8, "200 K": 12.2, "298 K": 19.0, "600 K": 34.0, "1000 K": 46.2}, "isochoric_heat_capacity_J_per_K_mol_atoms": {"50 K": 2.9, "100 K": 7.1, "200 K": 14.7, "298 K": 19.0, "600 K": 23.2, "1000 K": 24.3}, "isochoric_specific_heat_at_298_K_J_per_g_K": 0.386, "mean_on_site_force_constant_N_per_m": {"Sr": 89, "Pd": 476, "O": 200}, "rms_displacement_along_one_axis_at_298_K_Å": {"Sr": 0.102, "Pd": 0.071, "O": 0.084}, "rms_displacement_along_one_axis_at_0_K_Å": {"Sr": 0.044, "Pd": 0.032, "O": 0.053}, "rms_displacement_by_axis_at_298_K_Å": {"Sr": {"c": 0.081, "perpendicular to c": 0.111}, "Pd": {"c": 0.089, "perpendicular to c": 0.06}, "O": {"c": 0.095, "perpendicular to c": 0.079}}}, "ground_state": {"method": "r²SCAN", "program": "dft", "energy_above_hull_meV_per_atom": 70, "magnetic_order": "antiferromagnetic"}, "notes_on_the_results": {"notes": ["With so small a gap the electrons are smeared by 0.15 eV, as a metal's are, which can put some of them across it.", "The band gap in r²SCAN is too small for Born charges, so the LO–TO splitting is left out near Γ, and the top of each band of modes may be too low. So may the highest frequency, and any gap between the bands may be too wide or not be real.", "The zone's boundary is listed only where a wave doubles the cell. The softest mode there has 78% of its kinetic energy on Pd and 22% on O, and moves the atoms mostly perpendicular to c.", "The spectrum has no gap wider than 6 cm⁻¹.", "The forces are those of its calculated antiferromagnetic order at 0 K.", "The remaining notes are on the crystal's structure and ground state.", "Without a U, the gap in r²SCAN of a compound with moments on an open d shell can be several times too narrow."]}, "run_times": {"this_property": ["r²SCAN single point, 129 runs (spin-polarised): from 42 s (26 atoms, 108 k-points) to 12 min (52 atoms, 120 k-points) on 16 vCPUs, summing to 7.0 h.", "phonopy, phonon spectrum and thermal properties from given force constants (13 atoms): 2 s on 4 vCPUs (AMD EPYC).", "phonopy, phonon density of states from given force constants (13 atoms): 2 s on 4 vCPUs (AMD EPYC).", "phonopy, phonon dispersion from given force constants (13 atoms): 1 s on 4 vCPUs (AMD EPYC).", "Together these used 112 vCPU-hours."]}}